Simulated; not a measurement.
{"formula": "Sr2RuO4", "space_group": "I4/mmm", "property": "relaxed structure and ground state", "method": {"name": "PBE+D3", "program": "dft", "in_general": "The crystal is relaxed with density functional theory in a plane-wave PAW code, using PBE+D3, with spin. That is PBE, a GGA functional, with the D3(BJ) correction for dispersion forces. DFT starts from a learned potential's guess (PET-MAD or PET-OMat) where that lies near the starting structure, and from the starting structure too where the guess goes far. A few collinear magnetic orders are tried wherever a moment survives, and the relaxation keeps the starting symmetry unless such an order lowers it. All this is at 0 K, for perfectly ordered crystals, without zero-point energy, spin–orbit coupling or a Hubbard U."}, "structure": {"cell": {"a": 3.854, "c": 12.785}, "sites": [["Sr", "4e", 0, 0, 0.3522], ["Ru", "2a", 0, 0, 0], ["O", "4c", 0, 0.5, 0], ["O", "4e", 0, 0, 0.1631]], "relaxed_in": "PBE+D3", "starting_structure": "a measured one from the Crystallography Open Database", "before_relaxation": {"space_group": "I4/mmm", "cell": {"a": 3.871, "c": 12.702}, "sites": [["Sr", "4e", 0, 0, 0.3538], ["Ru", "2a", 0, 0, 0], ["O", "4c", 0, 0.5, 0], ["O", "4e", 0, 0, 0.163]]}}, "values": {"volume_Å3_per_atom": 13.57, "density_g_per_cm3": 5.95, "formation_energy_eV_per_atom": -2.18, "band_gap_eV": 0.0, "magnetic_order": "none"}, "measured": ["Measured at an unlisted temperature: a = 3.871 Å and c = 12.702 Å (Miwa et al., Journal of the European Ceramic Society, 2007; COD 1542588). The relaxed volume is 0.2% smaller. In the measured cell, the relaxed fractional coordinates put every atom within 0.02 Å of its measured place."], "notes_on_the_results": {"notes": ["Relaxed Sr₂RuO₄: space group I4/mmm, 7 atoms in the primitive cell, 13.57 Å³ per atom, 5.95 g/cm³", "Neighbours: Sr has 9 O (1 at 2.42, 4 at 2.70 and 4 at 2.73 Å). Ru has 6 O (4 at 1.93 and 2 at 2.08 Å) [RuO₆ octahedron]. O1 has 2 Ru at 1.93 Å (180° apart) and 4 Sr at 2.70 Å. O2 has 1 Ru at 2.08 Å and 5 Sr (1 at 2.42 and 4 at 2.73 Å). The shortest Sr–Ru distance is 3.32 Å, Sr–Sr 3.78 Å and Ru–Ru 3.85 Å.", "Formation energy: −2.180 eV per atom, from fcc Sr (space group Fm-3m), hcp Ru (space group P6_3/mmc) and O₂ molecules.", "Magnetism: no moments. Weak ones appear on a coarse mesh of k-points, but not on the finest.", "Band gap (PBE+D3): none, so it is a metal. The density of states at the Fermi level, averaged over about 0.1 eV, is 0.51 per eV per atom."]}, "run_times": {"this_calculation": ["PBE+D3 single point, 23 runs: from 2 s (7 atoms, 243 k-points, light settings) to 3.4 min (14 atoms, 486 k-points, spin-polarised) on 4 vCPUs (Intel Xeon), summing to 14 min.", "PBE+D3 single point (14 atoms, 64 k-points, spin-polarised, light settings): 38 s on 16 vCPUs (AMD EPYC).", "PBE+D3 relaxation, 2 runs (7 atoms): 20 s (972 k-points, 5 steps) and 61 s (400 k-points, spin-polarised, 7 steps) on 4 vCPUs.", "PBE+D3 relaxation (14 atoms, 486 k-points, 5 steps): 20 s on 16 vCPUs (Intel Xeon).", "PBE+D3 single point with band energies (7 atoms, 512 k-points, bands at 210 k-points): 6 s on 4 vCPUs (AMD EPYC).", "s-dftd3, D3 dispersion energies at several volumes (7 atoms): 1 s on 4 vCPUs (AMD EPYC).", "Together these used 76 vCPU-minutes."]}}